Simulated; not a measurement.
{"formula": "Mg2GaSbN4", "space_group": "Pmn2_1", "property": "band gap", "method": {"name": "HSE06, without phonons or spin–orbit coupling, but for the values that name the coupling", "program": "dft", "known_error": "In our tests on 150 semiconductors to which it gave 1 to 4 eV, HSE06 missed the measured gap by 0.3 eV on average, and was up to about 1 eV too narrow in ionic ones."}, "notes": ["The change that spin–orbit coupling makes to the gap is from HSE06 made self-consistent with it."], "structure": {"cell": {"a": 6.55, "b": 5.872, "c": 5.339}, "sites": [["Mg", "4b", 0.2497, 0.1658, 0], ["Ga", "2a", 0, 0.3377, 0.4948], ["Sb", "2a", 0, 0.6579, 0.9945], ["N", "2a", 0, 0.3436, 0.1298], ["N", "2a", 0, 0.6499, 0.6211], ["N", "4b", 0.2482, 0.1757, 0.6062]], "relaxed_in": "r²SCAN", "starting_structure": "a calculated one from the Alexandria database"}, "values": {"band_gap_eV": 2.64, "gap_type": "direct", "valence_top_at": "Γ", "conduction_bottom_at": "Γ", "least_direct_gap_eV": 2.64, "band_gap_with_spin_orbit_eV": 2.64, "least_direct_gap_with_spin_orbit_eV": 2.64}, "ground_state": {"method": "r²SCAN", "program": "dft", "energy_above_hull_meV_per_atom": 3, "band_gap_eV": 1.86, "band_gap_with_spin_orbit_eV": 1.86, "magnetic_order": "none"}, "run_times": {"this_property": ["HSE06 single point with band energies (16 atoms, 54 k-points, bands at 2 k-points): 60 s on 16 vCPUs (Intel Xeon).", "HSE06 single point (16 atoms, 3×3×3 k-mesh): 20 s on 16 vCPUs (AMD EPYC).", "HSE06+SOC single point (16 atoms, 3×3×3 k-mesh): 2.8 min on 16 vCPUs (Intel Xeon).", "Together these used 65 vCPU-minutes."]}}